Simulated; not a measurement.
{"formula": "Ni2CuSn", "space_group": "Pmmn", "property": "relaxed structure and formation energy", "method": {"name": "r²SCAN", "program": "dft", "known_error": "On alloys and other crystals with few anions or none in our tests, it missed measured formation enthalpies by 0.05 eV per atom and volumes by 1.5% on average. Its competing phases and elements may have used any of our builds. Put on one zero, their energies agreed within 0.13 meV per atom in nine of ten, but about one magnetic run in fifty ended in another state."}, "notes": ["A learned potential took the relaxation's first steps, and DFT finished it. No distortion of lower symmetry was looked for, except any that an order of spins or orbitals brings, so the crystal may be unstable against one.", "The values with spin–orbit coupling rest on a further run, with no atom moved. All the others leave it out.", "The hull is built from a list of measured and predicted phases of these elements, in the same method. Most of those were relaxed by a learned potential and then loosely by DFT, which in a few left the potential's cell as it was.", "In our tests the cohesive energies of 22 transition metals missed by 0.4 eV per atom on average, and a compound carries its elements' errors in proportion.", "The states at the Fermi level are averaged over about 0.1 eV.", "The formation energy is relative to ferromagnetic fcc Ni, fcc Cu and grey Sn.", "r²SCAN puts grey tin, the reference for Sn, about 0.1 eV per atom too far below white tin, the metal (against the real difference in Mehl et al., arXiv:2010.07168). So a metal's formation energy can be about 0.1 eV too high for each Sn atom, as our fit to measured intermetallics also finds, with a wide scatter. That changes its energy above the hull only where elemental Sn is a competing phase."], "values": {"formation_energy_eV_per_atom": -0.102, "energy_above_hull_meV_per_atom": 32, "cohesive_energy_eV_per_atom": 4.22, "band_gap_eV": 0.0, "states_at_fermi_level_per_eV_per_atom": 0.51, "unenhanced_sommerfeld_coefficient_mJ_per_K2_per_mol_of_atoms": 1.19, "density_g_per_cm3": 9.63, "volume_Å3_per_atom": 12.92, "magnetic_order": "none", "formation_energy_with_spin_orbit_eV_per_atom": -0.101, "band_gap_with_spin_orbit_eV": 0.0, "states_at_fermi_level_with_spin_orbit_per_eV_per_atom": 0.51, "dimensions_of_bonding": 3, "is_polar": false, "nearest_neighbours_Å": {"Ni–Cu": 2.53, "Ni–Sn": 2.58}, "neighbours": {"Ni": "4 Cu (1 at 2.53, 2 at 2.58 and 1 at 2.68 Å), 4 Sn (1 at 2.58, 2 at 2.59 and 1 at 2.62 Å) and 4 Ni (1 at 2.71, 1 at 2.72 and 2 at 2.73 Å) [anticuboctahedron]", "Cu": "8 Ni (2 at 2.53, 4 at 2.58 and 2 at 2.68 Å) and 4 Sn (2 at 2.71 and 2 at 2.79 Å) [anticuboctahedron]", "Sn": "8 Ni (2 at 2.58, 4 at 2.59 and 2 at 2.62 Å) and 4 Cu (2 at 2.71 and 2 at 2.79 Å) [anticuboctahedron]"}, "shortest_distances_of_other_pairs_Å": {"Sn–Sn": 3.86, "Cu–Cu": 3.92}, "lowest_mixture_of_other_formulas": [{"formula": "Ni3Sn2", "space_group": "Pnma", "share_of_atoms": 0.625, "formation_energy_eV_per_atom": -0.215, "structure_is_from": "the Materials Project"}, {"formula": "Cu", "share_of_atoms": 0.25}, {"formula": "Ni", "share_of_atoms": 0.125}], "energy_above_that_mixture_meV_per_atom": 32}, "measured": ["Measured on CuNi2Sn (Fm-3m): volume 13.05 Å³/atom (diffraction)."], "structure": {"origin_choice": 2, "cell": {"a": 4.291, "b": 5.427, "c": 4.438}, "sites": [["Ni", "4e", 0.25, 0.5004, 0.1896], ["Cu", "2a", 0.25, 0.25, 0.7088], ["Sn", "2b", 0.25, 0.75, 0.6937]], "relaxed_in": "r²SCAN", "before_relaxation": {"source": "a calculated one from the Alexandria database", "space_group": "Pmmn", "origin_choice": 2, "cell": {"a": 4.343, "b": 5.518, "c": 4.467}, "sites": [["Ni", "4e", 0.25, 0.5, 0.1923], ["Cu", "2a", 0.25, 0.25, 0.7101], ["Sn", "2b", 0.25, 0.75, 0.6966]]}}, "notes_on_the_results": {"notes": ["Another structure of this formula, a measured one (COD 1525446) in space group Fm-3m, lies 7 meV per atom above the crystal.", "The relaxed crystal is itself among the listed phases, one from Alexandria.", "No lower state came from starting with parallel or opposed spins."]}, "run_times": {"relaxation_and_ground_state": ["The learned potential PET-OMat, first guess at the structure, which DFT may not use (8 atoms): 8 s on 4 vCPUs (AMD EPYC).", "r²SCAN single point, 9 runs (8 atoms): from 8 s (300 k-points, light settings) to 26 s (300 k-points, spin-polarised, light settings) on 4 vCPUs (AMD EPYC), summing to 3.0 min.", "r²SCAN single point, 2 runs (16 atoms, 150 k-points, spin-polarised, light settings): 15 s each on 16 vCPUs (AMD EPYC).", "r²SCAN relaxation (8 atoms, 360 k-points, 5 steps): 9 s on 16 vCPUs (AMD EPYC).", "r²SCAN single point with band energies (8 atoms, 420 k-points, bands at 354 k-points): 11 s on 16 vCPUs (AMD EPYC).", "r²SCAN single point with density of states (8 atoms, 216 k-points, 1,728-point k-mesh for the density of states): 14 s on 16 vCPUs (AMD EPYC).", "r²SCAN+SOC single point with density of states (8 atoms, 216 k-points, 1,728-point k-mesh for the density of states): 36 s on 16 vCPUs (AMD EPYC).", "Together these used 39 vCPU-minutes."]}}